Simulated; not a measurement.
{"material": "amorphous SiO₂/largely crystalline HfO₂ with an oxide layer of 75% Dy and 25% Ti", "family": "dipole layers between amorphous silica and largely crystalline hafnia", "design": {"dopant": "Dy", "codopant": "Ti", "share": 25}, "added_cations_1e14_per_cm2": {"Dy": 5.44, "Ti": 1.81}, "method": "Learned potentials made this structure. NEP89 quenched the two films, and PET-MAD relaxed them, and then, with every mass set to 25 u, melted the middle of the stack at 5000 K, held it at 3200 K for 4.5 ps, cooled it to 1400 K in 9 ps and then to 100 K, and relaxed it. r²SCAN in our DFT code at 500 eV (PAW, Γ point, dipole correction) then relaxed it for up to 12 steps, towards 0.12 eV/Å. Atoms tagged 0 stayed where the potentials put them, and those tagged 2 moved as one body. The undoped stacks' and crystalline oxides' values were calculated beforehand in our DFT code, with the same PAW files. A threshold shift is the vacuum step of a blank, which is the same stack with a layer of HfO₂, less this stack's. The learned potential is poor for open 4f shells, so it melted Y in place of Dy, and only the DFT relaxation tells the two apart. There Dy is trivalent, with its 4f electrons held in the core, so their levels are left out of the gap.", "check_against_measurements": "This method missed its check: for six elements, differences between mean shifts were 0.32 V off, where 0.25 was allowed and predicting no change gives 0.44. That supports a large change's direction, and not its size. The other quantities are unchecked. Measured with Dy alone, in other stacks: about −0.25 V from a 1 nm cap, of which an unknown share reached the interface (Van Elshocht et al., Journal of Vacuum Science and Technology B 27, 209, 2009). Measured with Ti alone, in other stacks: about +0.25 V for 1 nm of its oxide (Maeng et al., Applied Physics Letters 96, 082905, 2010).", "limits": "There is no silicon channel, gate metal or fixed charge, and the layer was put at the interface by hand. The potentials have no explicit long-range electrostatics. PET-MAD's energies favour large dipoles more than r²SCAN's do, so it probably exaggerates differences between layers. The slab's free faces can set its gap. The melt's height is fixed by an assumed volume for each oxide, which the added thickness mostly repeats.", "note": "This is one small glass. Its step scatters from glass to glass by 0.6 to 1.2 V, depending on the layer, so only the mean of many is a prediction. A state's shares are as our DFT code divides it among the atoms, and another division would give other shares.", "caution": "Some of these results are doubtful; see the notes after them.", "zero_of_the_shifts": "The blank only adds HfO₂ to HfO₂, which should shift nothing, yet its vacuum step lies 0.26 ± 0.05 V from that of the stack with no layer, for an unknown cause. So the zero of these shifts is unsure by about that much, and those from the blank were mostly more negative than the measured ones. This layer's mean shift is negative from the blank and positive from the stack with no layer, so the calculation doesn't show which way it moves a threshold.", "threshold_shift_of_all_cells_V": {"mean": -0.188, "standard_error": 0.069, "cells": 127, "mean_from_the_stack_with_no_layer": 0.077}, "r2SCAN": {"vacuum_step_hafnia_less_silica_eV": -0.523, "slab_gap_eV": 3.394, "highest_filled_state_shares": {"O": 0.94, "Si": 0.0, "Hf": 0.05, "Dy": 0.0, "Ti": 0.0}, "lowest_empty_state_shares": {"O": 0.23, "Si": 0.0, "Hf": 0.05, "Dy": 0.0, "Ti": 0.71}, "threshold_shift_V": -0.846, "largest_force_left_eV_per_angstrom": 0.085, "dopants": {"Dy": {"effective_coordination_number": 4.99, "oxygen_bond_angstrom": 2.27, "share_of_its_oxygens_on_Si": 0.43, "share_of_its_oxygens_on_Hf": 0.52}, "Ti": {"effective_coordination_number": 4.05, "oxygen_bond_angstrom": 1.841, "share_of_its_oxygens_on_Si": 0.22, "share_of_its_oxygens_on_Hf": 0.56}}, "Si_O_Si_bridges": 42, "oxygens_on_one_Si": 12, "O_O_bonds": 0}, "structure_from_the_learned_potentials": {"cell_angstrom": [10.5, 10.5, 29.0], "elements": "O O Si O O O O Si Si O O Si O O O Si O O Si Si Si O O Si O O O Si O O Si Si O O O O O Si Si O O O Si Si O O Si O O Si O O O O O O O O O Si O Si Si O O O O Si Si O O Si Hf O O O Hf Hf O O O Hf O Hf O Hf Hf O O Hf Hf O O O O Hf O O O O Hf Hf O Hf Hf O O O O O O O O O Hf Hf Hf Hf O O O O O Hf O O Hf O O O O Hf O O O Hf Hf O O O Hf O O O Dy O Ti Dy O O Dy O O O Dy O O O O O Ti O Dy O Dy", "tags": "100010111010110001101101111100110011101101010001000101011110010100001000112212121111212222222122211212122112112211121222122111111112122211221221111111111111111111111", "positions_angstrom": [[10.052, 2.025, 11.36], [0.514, 7.755, 8.0], [7.578, 5.099, 6.039], [5.448, 2.96, 7.393], [2.047, 8.688, 15.746], [6.96, 9.418, 5.822], [0.519, 9.895, 13.193], [8.621, 2.773, 10.93], [3.071, 0.287, 9.578], [1.35, 4.02, 5.455], [0.2, 7.432, 13.977], [0.034, 3.964, 6.439], [1.921, 0.754, 10.668], [6.22, 8.783, 11.862], [3.249, 5.728, 5.685], [6.077, 6.374, 8.293], [7.47, 6.648, 5.465], [9.633, 6.321, 9.493], [1.217, 1.952, 11.534], [3.808, 7.034, 6.449], [7.828, 9.334, 11.717], [7.62, 1.712, 10.254], [5.039, 7.69, 5.62], [8.283, 10.488, 16.393], [1.251, 7.736, 11.622], [6.776, 6.159, 9.766], [7.958, 9.681, 10.142], [3.295, 3.996, 11.122], [6.71, 7.757, 7.726], [0.316, 5.029, 7.63], [7.91, 0.501, 9.229], [4.574, 9.018, 11.52], [4.504, 6.445, 7.823], [2.979, 3.756, 7.526], [9.12, 8.395, 12.028], [4.334, 10.166, 10.398], [8.634, 4.014, 9.905], [4.164, 3.02, 8.35], [8.321, 5.623, 10.129], [0.737, 3.13, 18.771], [4.05, 3.232, 5.202], [1.896, 6.235, 9.541], [5.555, 2.891, 5.787], [0.146, 8.383, 12.68], [9.461, 0.794, 8.633], [3.743, 1.508, 8.758], [9.966, 0.881, 7.103], [8.318, 5.783, 11.725], [0.534, 10.145, 6.791], [2.902, 4.169, 5.935], [2.411, 9.718, 8.53], [4.23, 3.856, 9.777], [6.595, 4.036, 5.275], [3.979, 3.322, 12.423], [0.008, 2.388, 6.827], [8.716, 5.04, 14.131], [6.22, 5.087, 13.166], [2.978, 5.502, 11.677], [3.808, 7.734, 10.883], [0.559, 6.25, 8.641], [9.084, 4.483, 5.873], [7.783, 4.813, 12.899], [1.488, 8.949, 7.445], [1.832, 3.306, 10.883], [8.576, 0.774, 6.293], [6.12, 1.372, 5.612], [6.996, 5.216, 7.574], [7.029, 0.372, 6.548], [2.439, 6.858, 10.961], [2.605, 8.134, 6.559], [6.599, 0.377, 8.172], [6.583, 7.89, 6.101], [2.154, 1.728, 18.111], [5.253, 6.664, 17.596], [6.502, 5.364, 23.79], [1.583, 0.116, 21.984], [4.458, 3.447, 19.69], [2.694, 8.862, 22.266], [5.422, 5.343, 19.858], [9.36, 3.614, 21.785], [9.012, 6.921, 15.952], [1.717, 5.084, 18.457], [0.045, 7.921, 17.852], [9.54, 3.692, 19.667], [4.06, 1.866, 23.754], [0.023, 8.25, 15.781], [0.108, 0.112, 23.371], [4.113, 0.116, 21.79], [9.308, 1.865, 23.745], [2.697, 1.865, 22.275], [7.944, 5.363, 22.262], [9.307, 5.368, 23.741], [6.504, 8.858, 23.79], [2.916, 8.894, 20.054], [1.251, 1.864, 23.798], [5.359, 0.11, 23.375], [4.11, 3.612, 21.791], [10.019, 3.036, 15.13], [0.258, 8.709, 20.174], [6.829, 3.611, 21.983], [4.347, 7.12, 19.526], [5.357, 7.11, 23.368], [2.951, 1.833, 20.1], [5.358, 3.611, 23.376], [7.946, 1.862, 22.268], [8.161, 5.293, 20.132], [2.903, 5.262, 20.116], [1.58, 3.613, 21.985], [7.756, 7.018, 18.285], [2.039, 1.672, 16.061], [9.358, 7.112, 21.779], [6.83, 0.112, 21.981], [8.762, 1.857, 20.101], [0.909, 0.096, 18.594], [9.199, 4.789, 16.009], [0.105, 3.613, 23.374], [6.962, 7.216, 16.388], [2.694, 5.365, 22.268], [1.25, 5.366, 23.792], [9.362, 0.117, 21.783], [2.646, 7.052, 18.169], [4.108, 7.111, 21.784], [6.503, 1.86, 23.794], [4.583, 0.124, 19.778], [3.963, 0.733, 17.95], [9.708, 10.144, 15.609], [9.47, 0.001, 19.668], [5.587, 1.767, 20.066], [1.388, 1.904, 13.171], [3.131, 3.605, 17.994], [7.559, 1.186, 15.571], [0.105, 7.113, 23.366], [8.272, 8.949, 20.143], [1.577, 7.114, 21.973], [4.06, 8.861, 23.74], [7.944, 8.862, 22.26], [6.85, 5.084, 18.404], [0.798, 5.066, 16.526], [6.828, 7.112, 21.973], [1.252, 8.86, 23.79], [9.271, 7.193, 19.588], [9.309, 8.864, 23.736], [4.058, 5.366, 23.746], [8.652, 4.027, 17.908], [3.601, 7.037, 16.009], [8.503, 0.217, 17.942], [1.44, 8.784, 18.874], [9.516, 1.255, 13.862], [5.39, 8.811, 19.513], [0.12, 5.586, 19.532], [2.562, 0.021, 14.464], [4.579, 0.337, 15.211], [7.831, 10.475, 12.882], [7.128, 5.208, 16.313], [5.98, 9.668, 14.222], [5.054, 3.138, 14.971], [7.318, 9.22, 16.082], [5.452, 7.685, 15.07], [3.308, 5.232, 14.754], [4.003, 9.473, 12.959], [4.678, 4.348, 13.82], [8.055, 3.22, 12.395], [5.523, 1.833, 16.541], [5.796, 3.414, 18.105], [1.628, 3.533, 15.064]]}, "structure_after_r2SCAN": {"cell_angstrom": [10.5, 10.5, 29.0], "elements": "O O Si O O O O Si Si O O Si O O O Si O O Si Si Si O O Si O O O Si O O Si Si O O O O O Si Si O O O Si Si O O Si O O Si O O O O O O O O O Si O Si Si O O O O Si Si O O Si Hf O O O Hf Hf O O O Hf O Hf O Hf Hf O O Hf Hf O O O O Hf O O O O Hf Hf O Hf Hf O O O O O O O O O Hf Hf Hf Hf O O O O O Hf O O Hf O O O O Hf O O O Hf Hf O O O Hf O O O Dy O Ti Dy O O Dy O O O Dy O O O O O Ti O Dy O Dy", "tags": "100010111010110001101101111100110011101101010001000101011110010100001000112212121111212222222122211212122112112211121222122111111112122211221221111111111111111111111", "positions_angstrom": [[10.121, 1.946, 11.242], [0.514, 7.755, 8.0], [7.578, 5.099, 6.039], [5.448, 2.96, 7.393], [2.111, 8.264, 15.651], [6.96, 9.418, 5.822], [0.556, 9.746, 13.062], [8.67, 2.67, 10.887], [3.118, 0.256, 9.567], [1.35, 4.02, 5.455], [0.203, 7.262, 13.811], [0.034, 3.964, 6.439], [1.98, 0.688, 10.656], [6.292, 8.592, 11.692], [3.249, 5.728, 5.685], [6.077, 6.374, 8.293], [7.47, 6.648, 5.465], [9.654, 6.262, 9.544], [1.268, 1.895, 11.488], [3.808, 7.034, 6.449], [7.894, 9.16, 11.59], [7.627, 1.624, 10.255], [5.039, 7.69, 5.62], [8.347, 10.028, 16.29], [1.366, 7.685, 11.516], [6.799, 6.137, 9.757], [8.007, 9.587, 10.038], [3.353, 3.956, 11.094], [6.71, 7.757, 7.726], [0.316, 5.029, 7.63], [7.921, 0.451, 9.208], [4.654, 8.864, 11.372], [4.504, 6.445, 7.823], [2.979, 3.756, 7.526], [9.201, 8.218, 11.825], [4.39, 10.094, 10.343], [8.644, 3.944, 9.891], [4.164, 3.02, 8.35], [8.323, 5.546, 10.158], [0.859, 2.588, 18.65], [4.05, 3.232, 5.202], [1.939, 6.168, 9.456], [5.555, 2.891, 5.787], [0.192, 8.239, 12.541], [9.461, 0.794, 8.633], [3.743, 1.508, 8.758], [9.966, 0.881, 7.103], [8.232, 5.628, 11.765], [0.534, 10.145, 6.791], [2.902, 4.169, 5.935], [2.411, 9.718, 8.53], [4.281, 3.875, 9.742], [6.595, 4.036, 5.275], [4.1, 3.228, 12.315], [0.008, 2.388, 6.827], [9.044, 4.684, 14.023], [6.392, 4.727, 13.449], [3.023, 5.455, 11.632], [3.905, 7.615, 10.649], [0.559, 6.25, 8.641], [9.084, 4.483, 5.873], [7.913, 4.566, 12.947], [1.488, 8.949, 7.445], [1.901, 3.251, 10.855], [8.576, 0.774, 6.293], [6.12, 1.372, 5.612], [6.996, 5.216, 7.574], [7.029, 0.372, 6.548], [2.525, 6.783, 10.852], [2.605, 8.134, 6.559], [6.599, 0.377, 8.172], [6.583, 7.89, 6.101], [2.25, 1.174, 18.022], [5.366, 6.166, 17.472], [6.653, 4.787, 23.669], [1.734, -0.461, 21.863], [4.577, 2.925, 19.562], [2.845, 8.286, 22.145], [5.562, 4.811, 19.736], [9.511, 3.038, 21.665], [9.119, 6.486, 15.847], [1.846, 4.55, 18.359], [0.148, 7.408, 17.764], [9.661, 3.128, 19.546], [4.211, 1.289, 23.634], [0.071, 7.836, 15.702], [0.259, -0.464, 23.25], [4.264, -0.46, 21.669], [9.46, 1.289, 23.625], [2.848, 1.289, 22.154], [8.095, 4.786, 22.142], [9.458, 4.792, 23.621], [6.655, 8.282, 23.67], [3.059, 8.335, 19.943], [1.402, 1.287, 23.677], [5.51, -0.467, 23.254], [4.262, 3.036, 21.67], [10.152, 2.592, 15.134], [0.404, 8.132, 20.097], [6.981, 3.034, 21.862], [4.49, 6.589, 19.422], [5.508, 6.534, 23.248], [3.079, 1.267, 19.976], [5.509, 3.035, 23.255], [8.097, 1.286, 22.147], [8.293, 4.729, 20.01], [3.051, 4.679, 19.99], [1.732, 3.037, 21.864], [7.886, 6.474, 18.168], [2.104, 1.131, 15.969], [9.509, 6.536, 21.658], [6.981, -0.465, 21.86], [8.897, 1.29, 19.98], [1.015, -0.451, 18.51], [9.37, 4.328, 15.94], [0.256, 3.037, 23.253], [7.065, 6.724, 16.284], [2.845, 4.789, 22.148], [1.401, 4.789, 23.671], [9.513, -0.459, 21.663], [2.761, 6.526, 18.082], [4.259, 6.534, 21.664], [6.654, 1.283, 23.674], [4.716, -0.406, 19.658], [4.069, 0.196, 17.826], [9.784, 9.735, 15.504], [9.593, -0.565, 19.552], [5.713, 1.235, 19.914], [1.435, 1.785, 13.105], [3.232, 3.05, 17.85], [7.589, 0.746, 15.531], [0.256, 6.536, 23.245], [8.414, 8.378, 20.024], [1.728, 6.537, 21.853], [4.212, 8.285, 23.62], [8.095, 8.286, 22.14], [6.986, 4.55, 18.282], [0.936, 4.631, 16.438], [6.979, 6.536, 21.852], [1.403, 8.284, 23.67], [9.402, 6.627, 19.476], [9.46, 8.287, 23.615], [4.21, 4.789, 23.625], [8.78, 3.498, 17.791], [3.696, 6.658, 15.946], [8.602, -0.339, 17.843], [1.562, 8.232, 18.793], [9.632, 0.906, 13.817], [5.523, 8.275, 19.386], [0.25, 5.024, 19.429], [2.65, -0.43, 14.424], [4.661, -0.224, 15.164], [7.9, 10.218, 12.816], [7.277, 4.717, 16.185], [6.069, 9.198, 14.114], [4.714, 2.6, 14.923], [7.435, 8.733, 15.931], [5.545, 7.24, 14.967], [3.388, 4.897, 14.692], [4.08, 9.162, 12.841], [4.76, 3.983, 13.866], [8.088, 3.022, 12.352], [5.536, 1.346, 16.435], [5.893, 2.912, 17.968], [1.818, 3.065, 15.044]]}, "notes_on_the_results": {"known_limit": "Where our DFT code holds a lanthanide's 4f shell in the core, it uses pslibrary's PAW files with an added f projector. That projector was set by agreement with VASP, so a repeat in VASP isn't wholly independent. "}, "run_times": ["melt and quench of 2 cells with the learned potential PET-MAD, 64 runs (165 atoms): 1,990 to 5,839 s each on 4 vCPUs (AMD EPYC, Intel Xeon).", "r²SCAN relaxation in our DFT code, 128 runs (165 atoms): 114 to 1,464 s each on 16 vCPUs (AMD EPYC, Intel Xeon).", "HSE06 single point in our DFT code, 4 runs (165 atoms): 517 to 882 s each on 16 vCPUs (AMD EPYC)."]}